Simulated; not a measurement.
{"material": "amorphous As₃₅Te₆₅", "family": "infrared chalcogenide glasses", "design": {"base": "Te", "second": "As", "second_percent": 35, "third": null, "third_percent": 0, "fourth": null, "fourth_percent": 0}, "nominal_atomic_percent": {"As": 35.0, "Te": 65.0}, "method": "One cell of this glass, which learned potentials quenched from the melt and DFT then relaxed. One cell's values scatter about the glass's. The melts were cooled under a load, which was chosen to bring six trial glasses near their measured densities. So fast a quench leaves more disorder than a real glass has, and the composition may really crystallise or unmix. VASP then calculated the cells in r²SCAN+rVV10 at one k-point, without spin. A cell counts as relaxed if no force is over 0.15 eV/Å. A learned potential proposes how the ions follow a strain or a field, and directions in which it slides are pinned. That can leave one cell's modulus a fifth too high. The moduli are Voigt's averages, an upper bound. Neighbours are counted within 0.4 Å of the sum of their covalent radii but not across four-membered rings, and their means are over the atoms. The mean bond length averages each kind of bond's median. The formation energy is from the elements' crystals and molecules, whose runs had their own cutoff and k-meshes, with no correction. The electrons' responses are plain r²SCAN's. The spectrum is of independent electrons on a finer mesh, with the empty bands raised by HSE06's shift. Tauc's line is fitted where α is 100,000 to 400,000 per cm. The index is at 1550 nm, from that spectrum alone. The index leaves out the defects' absorption, below the Tauc gap or under 0.25 eV in r²SCAN. A nearly gapless cell's index can be a fifth from the others'.", "check_against_measurements": {"summary": "Against measurements on chalcogenide films and glasses, this method's mean error, and its root-mean-square error in a change, were: density 3% low and 4% (32 cases, and 1 with no value); Young's modulus 14% low and 20% (32 cases); index 7% high and 11% (18 cases); dielectric constant κ 4% high and 24% (8 cases, and 2 with no value); Tauc gap 22% low and 29% (27 cases). Over amorphous materials of all sorts, they were 1% high and 2% for 50 bond lengths, and 1% high and 13% for 53 coordination numbers. Between like materials the Tauc gap did no better than predicting no change. There were too few cases to judge dielectric constant κ. No formation energy or thermal conductivity was compared.", "properties": {"density": {"bar": "met", "least_change_taken_as_resolved": "10%"}, "Young's modulus": {"bar": "missed, with an error in a change of 20%, against a bar of 13% and 44% for predicting no change", "least_change_taken_as_resolved": "22%"}, "refractive index": {"bar": "missed, with an error in a change of 11%, against a bar of 3.5% and 22% for predicting no change", "least_change_taken_as_resolved": "13%"}, "mean bond length": {"bar": "missed, with an error in a change of 2.7% among films, against a bar of 2% and 22% for predicting no change", "least_change_taken_as_resolved": "4%"}, "mean coordination number": {"bar": "missed, with an error in a change of 13% (15% among films), against a bar of 10% and 69% for predicting no change", "least_change_taken_as_resolved": "17%"}}, "failed": {"Tauc gap, between like materials": "an error in a change of 29%, against a bar of 9% and 24% for predicting no change"}}, "atoms_in_the_cell": {"As": 36, "Te": 66}, "density_g_per_cm3": 5.484, "youngs_modulus_gpa": 20.345, "mean_coordination": 2.549, "mean_bond_length_angstrom": 2.708, "formation_energy_ev_per_atom": 0.111, "bulk_modulus_gpa": 17.11, "shear_modulus_gpa": 7.814, "failures": [], "structure_from_the_learned_potential": {"cubic_cell_side_angstrom": 14.81, "positions_angstrom": {"As": [[14.048, 8.727, 9.31], [8.973, 1.9, 13.801], [3.898, 1.209, 8.004], [11.252, 2.837, 7.883], [11.554, 13.533, 0.731], [0.44, 3.562, 10.318], [2.363, 12.501, 0.207], [12.693, 12.076, 5.772], [3.919, 0.443, 13.639], [1.381, 13.729, 6.802], [7.211, 11.47, 8.095], [1.312, 7.938, 8.15], [0.28, 2.102, 8.298], [11.157, 14.805, 4.555], [3.628, 12.286, 2.29], [8.326, 4.141, 12.959], [6.455, 4.826, 1.692], [9.544, 5.66, 14.512], [0.035, 0.328, 14.43], [9.316, 10.267, 7.456], [0.11, 0.608, 5.53], [11.389, 2.2, 14.207], [3.127, 8.622, 10.917], [11.009, 4.104, 0.949], [11.289, 6.486, 12.967], [5.558, 5.959, 8.39], [4.769, 10.067, 5.765], [1.793, 0.208, 8.867], [5.592, 9.606, 8.065], [1.991, 1.936, 4.612], [7.288, 12.945, 4.746], [14.266, 7.204, 11.236], [1.634, 12.039, 3.767], [8.535, 4.344, 4.407], [1.802, 6.688, 11.754], [2.288, 0.154, 0.639]], "Te": [[7.205, 7.637, 7.203], [10.571, 9.915, 9.74], [5.597, 6.648, 14.785], [11.021, 9.159, 13.267], [9.65, 12.62, 13.939], [13.678, 11.858, 0.227], [2.187, 5.342, 9.529], [4.105, 4.715, 13.557], [8.924, 1.029, 7.743], [2.848, 3.302, 6.736], [12.429, 1.714, 3.031], [1.337, 10.591, 10.973], [0.564, 3.868, 3.548], [13.328, 5.889, 14.56], [8.209, 8.993, 13.281], [10.934, 9.072, 1.595], [9.018, 2.388, 1.609], [8.827, 1.16, 4.886], [5.771, 1.624, 0.213], [9.821, 4.021, 10.775], [11.647, 5.947, 4.562], [7.749, 6.563, 3.131], [4.578, 2.451, 10.234], [4.574, 7.489, 5.211], [1.992, 7.959, 4.185], [5.145, 0.67, 2.857], [7.199, 13.744, 2.189], [14.785, 10.428, 2.513], [12.297, 3.428, 12.087], [3.111, 11.567, 8.83], [2.265, 2.34, 11.856], [10.566, 8.745, 4.454], [14.791, 2.912, 14.063], [6.225, 3.541, 5.516], [7.079, 10.287, 4.403], [11.796, 7.289, 8.778], [10.386, 12.623, 6.975], [4.259, 9.244, 13.209], [12.765, 3.266, 5.498], [4.452, 12.656, 13.408], [8.298, 7.996, 10.525], [6.148, 14.058, 10.707], [14.378, 9.116, 13.005], [9.67, 5.363, 6.537], [14.129, 12.51, 7.945], [10.794, 14.175, 11.698], [4.22, 4.637, 3.091], [13.513, 7.31, 2.073], [8.464, 10.551, 1.156], [0.023, 14.1, 3.248], [13.303, 4.866, 8.141], [7.138, 3.77, 8.168], [7.34, 11.555, 10.714], [2.132, 9.118, 0.3], [10.587, 12.703, 3.014], [4.919, 13.68, 5.49], [2.343, 4.07, 1.016], [1.908, 10.131, 6.742], [8.25, 1.089, 10.772], [5.919, 6.357, 10.926], [12.757, 0.931, 8.937], [4.274, 9.774, 2.029], [12.921, 9.454, 5.768], [0.63, 6.408, 6.087], [13.093, 12.545, 12.026], [0.362, 14.395, 11.922]]}}, "structure_relaxed_by_dft": {"cubic_cell_side_angstrom": 14.988, "positions_angstrom": {"As": [[14.181, 8.917, 9.515], [8.746, 2.021, 13.709], [4.139, 1.624, 7.649], [12.216, 1.899, 7.282], [11.51, 13.797, 0.827], [0.635, 3.313, 10.459], [2.299, 12.803, 0.509], [12.925, 12.486, 5.887], [4.18, 0.465, 14.035], [1.725, 14.074, 6.622], [7.452, 11.634, 8.38], [1.172, 8.066, 8.243], [0.501, 2.103, 8.274], [11.253, 0.04, 4.663], [3.427, 12.33, 2.67], [8.188, 4.133, 12.613], [6.554, 4.912, 1.453], [9.096, 5.759, 14.244], [0.218, 0.515, 14.624], [9.61, 10.581, 7.685], [0.22, 0.642, 5.4], [11.148, 2.329, 14.264], [3.126, 8.478, 11.122], [10.837, 4.477, 0.539], [10.628, 6.787, 12.581], [6.007, 6.034, 8.352], [4.857, 10.078, 6.219], [2.227, 0.394, 8.736], [6.114, 9.532, 8.311], [2.165, 1.996, 4.576], [7.417, 12.693, 5.114], [14.268, 7.315, 11.407], [1.316, 11.999, 3.954], [8.473, 4.832, 4.326], [1.602, 6.675, 11.946], [2.426, 0.321, 0.818]], "Te": [[7.819, 7.714, 7.408], [10.77, 9.934, 9.924], [5.455, 6.773, 14.413], [10.889, 9.257, 13.641], [9.641, 12.751, 14.275], [13.566, 12.146, 0.223], [1.907, 5.452, 9.614], [4.19, 4.546, 13.246], [9.744, 1.308, 7.847], [2.707, 3.621, 6.607], [12.084, 1.506, 2.611], [1.554, 10.651, 11.277], [0.755, 3.78, 3.236], [12.808, 5.765, 14.198], [7.957, 9.364, 13.963], [11.071, 9.234, 1.686], [8.423, 3.132, 2.268], [8.803, 0.907, 5.172], [5.966, 1.38, 0.729], [9.958, 4.156, 10.637], [12.08, 6.239, 4.047], [7.755, 6.836, 2.805], [5.034, 2.768, 9.846], [4.355, 7.536, 5.713], [1.982, 8.16, 4.374], [5.091, 0.432, 3.352], [7.41, 14.022, 2.773], [14.862, 10.201, 2.623], [12.298, 3.306, 12.132], [3.158, 11.613, 9.213], [2.666, 2.041, 11.558], [10.998, 8.881, 4.691], [0.095, 3.122, 14.238], [6.208, 4.013, 5.426], [6.645, 10.268, 4.29], [11.934, 7.657, 8.794], [10.792, 12.928, 7.365], [4.122, 9.118, 13.475], [13.203, 3.442, 4.353], [4.548, 12.849, 14.106], [8.25, 8.024, 11.166], [6.415, 14.147, 11.299], [14.079, 9.102, 13.284], [10.654, 4.915, 6.435], [14.812, 12.726, 7.931], [11.062, 14.173, 12.106], [4.562, 4.517, 3.096], [13.496, 7.214, 1.622], [8.588, 10.8, 1.458], [0.013, 14.176, 3.174], [12.635, 4.324, 8.366], [7.544, 3.918, 8.36], [7.458, 11.612, 11.033], [1.715, 9.393, 0.502], [10.862, 12.813, 3.218], [5.248, 13.716, 6.055], [2.539, 3.879, 0.43], [1.683, 10.53, 6.999], [8.558, 0.956, 11.257], [5.904, 6.503, 10.97], [13.451, 0.494, 9.161], [3.957, 9.773, 2.205], [13.312, 9.865, 5.974], [0.114, 6.888, 6.184], [13.493, 12.664, 12.422], [0.669, 14.669, 12.183]]}}, "run_times": ["melt and quench on a learned NEP in LAMMPS, and an anneal on PET-MAD-S 1.6, 6 runs (97 to 102 atoms): 1,235 to 1,303 s each on 4 vCPUs (AMD EPYC).", "r²SCAN+rVV10 relaxation in VASP, 6 runs (97 to 102 atoms): 894 to 3,633 s each on 16 vCPUs (AMD EPYC, Intel Xeon).", "a step, with no result, 4 runs: 91 to 177 s each on 16 vCPUs (AMD EPYC, Intel Xeon).", "r²SCAN+rVV10 elastic constants in VASP, 6 runs (97 to 102 atoms): 961 to 1,342 s each on 16 vCPUs (AMD EPYC, Intel Xeon).", "HSE06 levels in VASP, 4 runs (97 to 102 atoms): 168 to 324 s each on 16 vCPUs (AMD EPYC, Intel Xeon).", "r²SCAN optical spectrum in VASP, 4 runs (97 to 102 atoms): 394 to 1,134 s each on 16 vCPUs (AMD EPYC, Intel Xeon)."]}